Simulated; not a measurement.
{"formula": "BiI3", "space_group": "R-3", "property": "relaxed structure and ground state", "method": {"name": "LAK", "program": "VASP 6.6.1", "in_general": "The crystal is relaxed with density functional theory in VASP, a plane-wave PAW code, using LAK, a meta-GGA functional, with spin. DFT starts from a learned potential's guess (PET-MAD or PET-OMat) where that lies near the starting structure, and from the starting structure too where the guess goes far. A few collinear magnetic orders are tried wherever a moment survives, and the relaxation keeps the starting symmetry unless such an order lowers it. All this is at 0 K, for perfectly ordered crystals, without zero-point energy, spin–orbit coupling, a Hubbard U or long-range dispersion forces. VASP gives the energies, forces and stresses, and our own optimiser moves the atoms and the cell, with the stress corrected for the finite cutoff.", "caveats": ["Spin–orbit coupling, which is left out, may narrow this gap. In our tests on 266 insulators with bismuth, pooled over methods from PBE and r²SCAN to hybrids and G₀W₀, it took 0.45 eV off the gap in the median, and up to 1.7."]}, "values": {"volume_Å3_per_atom": 46.67, "density_g_per_cm3": 5.25, "formation_energy_eV_per_atom": -0.458, "band_gap_eV": 2.75, "least_direct_gap_eV": 2.75, "magnetic_order": "none"}, "structure": {"cell": {"a": 7.798, "c": 21.273}, "sites": [["Bi", "6c", 0, 0, 0.1698], ["I", "18f", 0.0091, 0.3371, 0.9195]], "relaxed_in": "LAK", "starting_structure": "a measured one from the Crystallography Open Database", "before_relaxation": {"space_group": "R-3", "cell": {"a": 7.516, "c": 20.718}, "sites": [["Bi", "6c", 0, 0, 0.1667], ["I", "18f", 0.002, 0.3415, 0.9195]]}}, "measured": ["Measured at an unlisted temperature: a = 7.516 Å and c = 20.718 Å (Zeitschrift für Kristallographie 123, 67, 1966; COD 8104287). The relaxed volume is 10.5% larger. In the measured cell, the relaxed fractional coordinates put every atom within 0.08 Å of its measured place."], "notes_on_the_results": {"notes": ["Relaxed BiI₃: space group R-3, 8 atoms in the primitive cell, 46.67 Å³ per atom, 5.25 g/cm³", "Neighbours: Bi has 6 I (3 at 3.10 and 3 at 3.21 Å) [BiI₆ octahedron]. I has 2 Bi at 3.10 and 3.21 Å (91° apart).", "The strongest bonds, judged by their lengths, form layers, and the shortest contact between those is I–I at 4.30 Å.", "Formation energy: −0.458 eV per atom, from rhombohedral Bi (space group R-3m) and solid I₂ (space group Cmce).", "Magnetism: no moments survive from a start with parallel spins.", "Band gap (LAK): 2.75 eV, direct, at a point near k = (0, 0, 1). The conduction bands are as low at the zone-boundary point k = (0, 0, 1.5), to within 0.01 eV. Spin–orbit coupling, which is left out, may narrow this gap. In our tests on 266 insulators with bismuth, pooled over methods from PBE and r²SCAN to hybrids and G₀W₀, it took 0.45 eV off the gap in the median, and up to 1.7. Here k is in the reciprocal axes of the conventional cell."]}, "run_times": {"this_calculation": ["VASP, LAK single point (8 atoms, 16 k-points, spin-polarised, light settings): 93 s on 4 vCPUs (Intel Xeon).", "The learned potential PET-OMat, finite-difference Hessian to precondition DFT's relaxation, 2 runs (8 atoms): 11 to 12 s each on 4 vCPUs.", "VASP, LAK relaxation (8 atoms, 16 k-points, 9 steps): 7.9 min on 4 vCPUs (Intel Xeon).", "VASP, LAK relaxation (8 atoms, 4×4×4 k-mesh, 3 steps): 3.9 min on 16 vCPUs (AMD EPYC).", "VASP, LAK single point with band energies (8 atoms, 3×3×3 k-mesh, bands at 79 k-points): 11 min on 4 vCPUs (AMD EPYC).", "Together these used 2.5 vCPU-hours."]}}